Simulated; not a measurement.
{"formula": "C8H20N2O4", "space_group": "P-1", "property": "effective masses", "method": {"name": "r²SCAN+rVV10 without spin–orbit coupling or phonons, as the bare bands' conductivity masses, averaged over each edge's carriers at 300 K", "program": "The DFT code and BoltzTraP2 26.3.1"}, "notes": ["A carrier's mass is the harmonic mean over directions.", "The distance to the next band is the least at one k-point, among the states within 0.1 eV of the edge.", "A density-of-states mass gives the effective density of states at 300 K, and can lie under the conductivity mass where a band isn't parabolic.", "Values are capped at 50 mₑ. A heavier mass is only rough, and the interpolation's noise can make it far too light.", "Coordinates of k are in the reciprocal axes of the conventional cell.", "The remaining notes are on the crystal's structure and ground state.", "In a crystal of molecules, the gap in r²SCAN+rVV10 was typically 35 to 45% narrower than by G₀W₀ in our tests."], "structure": {"cell": {"a": 7.145, "b": 8.961, "c": 9.196, "alpha": 103.2, "beta": 106.75, "gamma": 94.55}, "sites": [["C", "2i", -0.0054, 0.205, 0.0939], ["C", "2i", 0.0439, 0.5157, 0.8073], ["C", "2i", 0.0958, 0.3652, 0.1975], ["C", "2i", 0.3076, 0.7496, 0.5936], ["C", "2i", 0.4281, 0.2285, 0.9638], ["C", "2i", 0.4276, 0.294, 0.7115], ["C", "2i", 0.4497, 0.9056, 0.6708], ["C", "2i", 0.4767, 0.1792, 0.8107], ["H", "2i", 0.0326, 0.6013, 0.2578], ["H", "2i", 0.0514, 0.7929, 0.0294], ["H", "2i", 0.0623, 0.8716, 0.4032], ["H", "2i", 0.0691, 0.3179, 0.403], ["H", "2i", 0.117, 0.5157, 0.9293], ["H", "2i", 0.0944, 0.1197, 0.1073], ["H", "2i", 0.1358, 0.8325, 0.8762], ["H", "2i", 0.1585, 0.5449, 0.7567], ["H", "2i", 0.151, 0.9715, 0.3149], ["H", "2i", 0.2221, 0.4023, 0.1626], ["H", "2i", 0.2158, 0.0107, 0.6989], ["H", "2i", 0.2564, 0.462, 0.4405], ["H", "2i", 0.2804, 0.2772, 0.3659], ["H", "2i", 0.2706, 0.2361, 0.9373], ["H", "2i", 0.2689, 0.2983, 0.6771], ["H", "2i", 0.367, 0.8322, 0.1644], ["H", "2i", 0.462, 0.145, 0.0339], ["H", "2i", 0.4706, 0.2614, 0.6055], ["H", "2i", 0.4955, 0.5893, 0.222], ["H", "2i", 0.4866, 0.6584, 0.9659], ["O", "2i", 0.0279, 0.9138, 0.3117], ["O", "2i", 0.1259, 0.7576, 0.5451], ["O", "2i", 0.3713, 0.0894, 0.3153], ["O", "2i", 0.3878, 0.6309, 0.5873], ["N", "2i", 0.1816, 0.3558, 0.3632], ["N", "2i", 0.3666, 0.0251, 0.7226]], "relaxed_in": "r²SCAN+rVV10", "starting_structure": "a measured one from the Crystallography Open Database"}, "values": {"electron_mass_mₑ": 14, "electron_masses_by_direction_mₑ": {"at 4° from the normal to the ac plane": 5.6, "along [101]": 39, "at 14° from [10−1]": "over 50"}, "electron_density_of_states_mass_mₑ": 11, "effective_density_of_conduction_states_at_300_K_per_cm3": 8.7e+20, "conduction_bottom_at": "zone-boundary point k = (0.5, 0.5, −0.5)", "distance_to_the_next_conduction_band_eV": 0.0, "hole_mass_mₑ": 35, "hole_masses_by_direction_mₑ": {"at 4° from a": 18, "at 10° from the normal to the ac plane": 42, "at 17° from c": "over 50"}, "hole_density_of_states_mass_mₑ": 18, "effective_density_of_valence_states_at_300_K_per_cm3": 2e+21, "valence_top_at": "near k = (0.17, 0.5, −0.25)", "distance_to_the_next_valence_band_eV": 0.0}, "ground_state": {"method": "r²SCAN+rVV10", "program": "dft", "energy_above_hull_meV_per_atom": 68, "magnetic_order": "none"}, "notes_on_the_results": {"notes": ["Electrons, whose edge lies at the zone-boundary point k = (0.5, 0.5, −0.5): 5.59 mₑ at 4° from the normal to the ac plane, 39.4 along [101] and 110 at 14° from [10−1], with a harmonic mean of 14.1. Their density-of-states mass, with all bands and valleys, is 10.6 mₑ. At the edge's own wavevector, the next band lies 0.09 eV higher. Among the states within 0.1 eV of the edge, that vertical distance falls to zero.", "Holes, whose edge lies at a point near k = (0.17, 0.5, −0.25): 18.1 mₑ at 4° from a, 41.8 at 10° from the normal to the ac plane and 150 at 17° from c, with a harmonic mean of 35.0. Their density-of-states mass, with all bands and valleys, is 18.4 mₑ. At the edge's own wavevector, the next band lies 0.05 eV lower. Among the states within 0.1 eV of the edge, that vertical distance falls to zero.", "The remaining notes are on the crystal's structure and ground state.", "Its volume ends 5% smaller than in the measured structure from which it began. The calculation leaves out thermal and zero-point expansion."], "on_the_method": {"known_error": "We have no test on crystals of molecules or on bands as narrow as its electrons' and holes', whose masses depend strongly on the functional, and whose real carriers often hop as small polarons."}}, "run_times": {"this_property": ["r²SCAN+rVV10 single point with band energies, 5 runs (68 atoms, 24 k-points): from 8 s (bands at 1 k-point) to 54 s (bands at 320 k-points) on 16 vCPUs, summing to 2.4 min.", "BoltzTraP2, band interpolation and Boltzmann transport (68 atoms, 7 bands, 272 irreducible k-points): 3 s on 4 vCPUs (Intel Xeon).", "Together these used 39 vCPU-minutes."]}}